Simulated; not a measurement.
{"formula": "Rb3PrPm2O6", "space_group": "C2/m", "property": "band gap", "method": {"name": "HSE06, without phonons or spin–orbit coupling", "program": "our DFT code", "known_error": "In our tests on crystals other than halides to which it gave 4 to 6 eV, HSE06 missed 14 measured band gaps by 0.4 eV on average, nearly always too narrow, and 28 edges of absorption by as much, either way."}, "notes": ["Real 4f levels can lie within the gap, and absorb light below it.", "Coordinates of k are in the reciprocal axes of the conventional cell.", "The remaining notes are on the crystal's structure and ground state.", "Pr and Pm are calculated as trivalent, with their 4f electrons held in the core, so those moments and levels are left out. Their PAW files are pslibrary's, regenerated with an added f projector that was set by agreement with VASP.", "Pr's filled 4f level can really lie above the anions' bands, and narrow the gap greatly. Pr₂O₃'s measured optical gap is 3.9 eV (quoted by Boust et al., arXiv:2110.00400), while in our test HSE06 gave 5.3 with Pr's 4f shell frozen."], "values": {"band_gap_eV": 4.85, "gap_type": "indirect", "valence_top_at": "Γ", "conduction_bottom_at": "zone-boundary point k = (0, 1, 0)", "least_direct_gap_eV": 4.91, "least_direct_gap_at": "zone-boundary point k = (0.5, 0.5, −0.5)"}, "structure": {"cell": {"a": 6.299, "b": 10.91, "c": 6.885, "beta": 107.75}, "sites": [["Rb", "2a", 0, 0, 0], ["Rb", "4g", 0, 0.3328, 0], ["Pr", "2d", 0, 0.5, 0.5], ["Pm", "4h", 0, 0.1666, 0.5], ["O", "4i", 0.2226, 0, 0.682], ["O", "8j", 0.2297, 0.331, 0.682]], "relaxed_in": "r²SCAN", "starting_structure": "a calculated one from the Alexandria database"}, "ground_state": {"method": "r²SCAN", "program": "our DFT code", "energy_above_hull_meV_per_atom": 1, "band_gap_eV": 3.86, "magnetic_order_without_4f_moments": "none"}, "run_times": {"this_property": ["Our DFT code, HSE06 single point with band energies (12 atoms, 3×3×3 k-mesh, bands at 8 k-points): 1.7 min on 16 vCPUs (Intel Xeon)."]}}